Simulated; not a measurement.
{"formula": "SrAg2GeSe2S2", "space_group": "C2", "property": "Seebeck coefficient against doping and temperature", "of": {"carriers": "holes"}, "method": {"name": "Boltzmann equation at a constant relaxation time, on HSE06's bands with spin–orbit coupling, as our own script fitted them to its levels and r²SCAN's", "program": "The DFT code and BoltzTraP2 26.3.1", "known_error": "In our tests on 16 doped crystals with gaps under 1 eV in r²SCAN, it missed 66 measured coefficients by 20 μV/K in the median, and nine in ten by under 70."}, "notes": ["BoltzTraP2 interpolated the bands from 289 k-points that symmetry leaves distinct, and misses further points near the edges by about 1 meV.", "Each mass is that of one parabolic band with as many holes and the same conductivity or Seebeck coefficient.", "The values without an axis are for grains of all orientations side by side. In so low a symmetry the axes are the conductivity's principal ones, which are found anew at each doping and temperature.", "While one sign of carrier conducts, the coefficient depends on how the relaxation time changes with energy, and not on its length. The second set of values has scattering in proportion to the density of states, which in doped crystals missed measurements by more, nearly always falling short, and sometimes had the wrong sign.", "The highest power factor is sought among the dopings of 10¹⁷ to 10²¹ per cm³ that give the coefficient the carriers' own sign, and leave the Fermi level within 0.5 eV of the gap.", "Doping only moves the Fermi level in the static crystal's bands, which is crude at 10²¹ per cm³. Phonon drag and polarons are left out, and whether the crystal can be so doped or so heated isn't calculated.", "The remaining notes are on the crystal's structure and ground state.", "r²SCAN puts Cu's and Ag's filled d levels too high, so such a compound's gap is typically 0.6 to 1.1 eV too narrow, and can close."], "caution": "Some of these results are doubtful; see the notes after them.", "values": {"net_doping_per_cm3": [1e+18, 1e+19, 1e+20, 1e+21], "seebeck_coefficient_microvolt_per_K": {"300 K": [380, 192, 59, null], "600 K": [471, 277, 110, null], "900 K": [525, 330, 151, null]}, "seebeck_coefficient_with_scattering_by_density_of_states_microvolt_per_K": {"300 K": [329, 148, 34, null], "600 K": [419, 226, 70, null], "900 K": [468, 275, 101, null]}, "seebeck_coefficient_by_axis_microvolt_per_K": {"best conducting": {"300 K": [380, 192, 59, null], "600 K": [472, 277, 110, null], "900 K": [525, 331, 152, null]}, "second": {"300 K": [380, 192, 59, null], "600 K": [472, 277, 110, null], "900 K": [525, 330, 150, null]}, "third": {"300 K": [379, 191, 59, null], "600 K": [471, 276, 110, null], "900 K": [524, 330, 151, null]}}, "conductivity_over_relaxation_time_1e18_per_ohm_m_s": {"300 K": [0.072, 0.71, 6.6, null], "600 K": [0.069, 0.68, 6.4, null], "900 K": [0.065, 0.65, 6.1, null]}, "conductivity_over_relaxation_time_by_axis_1e18_per_ohm_m_s": {"best conducting": {"300 K": [0.091, 0.9, 8.3, null], "600 K": [0.087, 0.86, 8.1, null], "900 K": [0.083, 0.82, 7.8, null]}, "second": {"300 K": [0.09, 0.89, 8.2, null], "600 K": [0.086, 0.85, 8.0, null], "900 K": [0.082, 0.81, 7.7, null]}, "third": {"300 K": [0.035, 0.35, 3.2, null], "600 K": [0.033, 0.33, 3.1, null], "900 K": [0.032, 0.31, 3.0, null]}}, "undoped_seebeck_coefficient_microvolt_per_K": {"600 K": -208, "900 K": -120}, "undoped_seebeck_coefficient_with_scattering_by_density_of_states_microvolt_per_K": {"600 K": -468, "900 K": -226}, "undoped_seebeck_coefficient_by_axis_microvolt_per_K": {"best conducting": {"600 K": -261, "900 K": -150}, "second": {"600 K": -47, "900 K": 6}, "third": {"600 K": -377, "900 K": -272}}, "undoped_conductivity_over_relaxation_time_1e18_per_ohm_m_s": {"600 K": 6.4e-05, "900 K": 0.0041}, "undoped_conductivity_over_relaxation_time_by_axis_1e18_per_ohm_m_s": {"best conducting": {"600 K": 8.6e-05, "900 K": 0.0055}, "second": {"600 K": 6.8e-05, "900 K": 0.0044}, "third": {"600 K": 3.8e-05, "900 K": 0.0025}}, "undoped_carriers_of_each_sign_per_cm3": {"600 K": 370000000000000.0, "900 K": 2.7e+16}, "fermi_level_below_the_valence_band_top_eV": {"300 K": [-0.05, 0.02, 0.18, null], "600 K": [-0.15, -0.03, 0.16, null], "900 K": [-0.28, -0.1, 0.14, null]}, "conductivity_mass_in_electron_masses": {"300 K": [0.39, 0.4, 0.43, null], "600 K": [0.41, 0.41, 0.44, null], "900 K": [0.43, 0.43, 0.46, null]}, "seebeck_mass_in_electron_masses": {"300 K": [0.41, 0.41, 0.43, null], "600 K": [0.42, 0.42, 0.44, null], "900 K": [0.43, 0.43, 0.44, null]}, "highest_power_factor_over_relaxation_time_1e10_W_per_m_K2_s": {"300 K": 2.9, "600 K": 7.9, "900 K": 14}, "doping_at_that_power_factor_per_cm3": {"300 K": 2e+19, "600 K": 7e+19, "900 K": 1e+20}, "seebeck_coefficient_at_that_power_factor_microvolt_per_K": {"300 K": 130, "600 K": 136, "900 K": 138}, "gap_of_these_bands_eV": 1.09}, "structure": {"cell": {"a": 10.481, "b": 6.945, "c": 7.131, "beta": 131.74}, "sites": [["Ag", "4c", 0.1929, 0, 0.6766], ["Sr", "2a", 0, 1.0054, 0], ["Ge", "2b", 0, 0.4947, 0.5], ["Se", "4c", 0.1655, 0.6952, 0.8589], ["S", "4c", 0.1682, 0.3133, 0.4857]], "relaxed_in": "r²SCAN", "starting_structure": "a calculated one from the Open Quantum Materials Database"}, "ground_state": {"method": "r²SCAN", "program": "dft", "energy_above_hull_meV_per_atom": 7, "magnetic_order": "none"}, "notes_on_the_results": {"notes": ["The bands are r²SCAN's, corrected by a fit to HSE06's own levels at 40 k-points. Near the edges the fit misses a point that is left out of it by about 1 meV, on average.", "The bands have a gap of 1.09 eV, against a gap of 0.60 eV in r²SCAN with spin–orbit coupling.", "Within 0.3 eV of their top, the valence bands have maxima at the zone-boundary point k = (1, 0, 0) (one valley). Here k is in the reciprocal axes of the conventional cell. Valleys with a barrier of under 15 meV between them count as one.", "The undoped values hang on the gap, and the coefficient above all on the assumption that electrons and holes have the same relaxation time. At 600 and 900 K they hold only for a perfect crystal, since a real one's defects can outnumber so few carriers. At 600 K the coefficient can be tens of μV/K off, since the sums count no state over 18 kT from the Fermi level. At 300 K the gap is too wide for the sums to give them.", "A null Seebeck coefficient at one doping is where the Fermi level would lie over 0.5 eV beyond the gap, which wasn't calculated."]}, "run_times": {"this_property": ["r²SCAN+SOC single point with band energies, 7 runs (8 atoms, 100 k-points): from 11 s (bands at 10 k-points) to 31 s (bands at 99 k-points) on 16 vCPUs (AMD EPYC), summing to 2.3 min.", "Gaussian-process model of a hybrid's correction to the bands, 3 runs: 1 s each on 4 vCPUs (AMD EPYC), summing to 3 s.", "HSE06+SOC single point with band energies, 2 runs (8 atoms, 3×3×3 k-mesh, light settings): 1.8 min (bands at 12 k-points) and 2.6 min (bands at 18 k-points) on 16 vCPUs.", "BoltzTraP2, band interpolation and Boltzmann transport (8 atoms, 6 bands, 289 irreducible k-points): 16 s on 4 vCPUs (AMD EPYC).", "BoltzTraP2, band interpolation and search for valleys (8 atoms, 6 bands, 289 irreducible k-points): 12 s on 4 vCPUs (AMD EPYC).", "Together these used 1.8 vCPU-hours."]}}